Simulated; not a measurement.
{"formula": "Sr3Ni2Zn2P4", "space_group": "P-3m1", "property": "relaxed structure and formation energy", "method": {"name": "r²SCAN", "program": "dft", "known_error": "On magnetic metals in our tests, it missed measured formation enthalpies by 0.08 eV per atom and volumes by 2% on average. Its competing phases and elements may have used any of our builds. Put on one zero, their energies agreed within 0.13 meV per atom in nine of ten, but about one magnetic run in fifty ended in another state."}, "notes": ["A learned potential took the relaxation's first steps, and DFT finished it. No distortion of lower symmetry was looked for, except any that an order of spins or orbitals brings, so the crystal may be unstable against one.", "The hull is built from a list of measured and predicted phases of these elements, in the same method. Most of those were relaxed by a learned potential and then loosely by DFT, which in a few left the potential's cell as it was.", "In our tests the cohesive energies of 22 transition metals missed by 0.4 eV per atom on average, and a compound carries its elements' errors in proportion.", "The states at the Fermi level are averaged over about 0.1 eV.", "A label such as Sr1 counts that element's sites, in the structure's order.", "Our list of phases has no other structure of this formula, so none was compared."], "caution": "Some of these results are doubtful; see the notes after them.", "values": {"formation_energy_eV_per_atom": -0.888, "energy_above_hull_meV_per_atom": 52, "cohesive_energy_eV_per_atom": 3.72, "band_gap_eV": 0.0, "states_at_fermi_level_per_eV_per_atom": 0.39, "unenhanced_sommerfeld_coefficient_mJ_per_K2_per_mol_of_atoms": 0.92, "density_g_per_cm3": 4.78, "volume_Å3_per_atom": 20.06, "magnetic_order": "ferromagnetic", "kind_of_order_is_decided_in_this_method": false, "net_moment_μB_per_formula_unit": 0.31, "dimensions_of_bonding": 3, "is_polar": false, "nearest_neighbours_Å": {"Ni–P": 2.3, "Zn–P": 2.4, "Sr–P": 3.04, "Sr–Ni": 3.19}, "neighbours": {"Sr1": "6 Ni at 3.19 Å and 6 P at 3.20 Å [SrP₆ octahedron, angles 77 to 103°]", "Sr2": "6 P (3 at 3.04 and 3 at 3.19 Å) and 3 Ni at 3.20 Å [SrP₆ octahedron, angles 77 to 101°]", "Ni": "3 P at 2.30 Å and 6 Sr (3 at 3.19 and 3 at 3.20 Å) [NiP₃ trigonal plane]", "Zn": "4 P (3 at 2.40 and 1 at 2.53 Å) and 3 Zn at 2.94 Å [ZnP₄ tetrahedron]", "P1": "4 Zn (3 at 2.40 and 1 at 2.53 Å) and 3 Sr at 3.04 Å", "P2": "3 Ni at 2.30 Å and 6 Sr (3 at 3.19 and 3 at 3.20 Å)"}, "shortest_distances_of_other_pairs_Å": {"Sr–Zn": 3.53, "Sr–Sr": 3.98, "Ni–Ni": 3.98}, "lowest_mixture_of_other_formulas": [{"formula": "Sr2ZnP2", "space_group": "Cmc2_1", "share_of_atoms": 0.541, "formation_energy_eV_per_atom": -1.115, "structure_is_from": "Alexandria"}, {"formula": "SrNi5P3", "space_group": "Cmcm", "share_of_atoms": 0.311, "formation_energy_eV_per_atom": -0.764, "structure_is_from": "the Materials Project"}, {"formula": "SrZn2P2", "space_group": "P-3m1", "share_of_atoms": 0.109, "formation_energy_eV_per_atom": -0.838, "structure_is_from": "the Materials Project"}, {"formula": "Ni16Zn53", "space_group": "Cmce", "share_of_atoms": 0.039, "formation_energy_eV_per_atom": -0.201, "structure_is_from": "the Materials Project"}], "energy_above_that_mixture_meV_per_atom": 52}, "structure": {"cell": {"a": 3.979, "c": 16.094}, "sites": [["Sr", "1a", 0, 0, 0], ["Sr", "2c", 0, 0, 0.2761], ["Ni", "2d", "1/3", "2/3", 0.138], ["Zn", "2d", "1/3", "2/3", 0.557], ["P", "2d", "1/3", "2/3", 0.3999], ["P", "2d", "1/3", "2/3", 0.8614]], "relaxed_in": "r²SCAN", "before_relaxation": {"source": "a calculated one from the Alexandria database", "space_group": "P-3m1", "cell": {"a": 4.002, "c": 16.182}, "sites": [["Sr", "1a", 0, 0, 0], ["Sr", "2c", 0, 0, 0.2763], ["Ni", "2d", "1/3", "2/3", 0.138], ["Zn", "2d", "1/3", "2/3", 0.557], ["P", "2d", "1/3", "2/3", 0.3993], ["P", "2d", "1/3", "2/3", 0.8613]]}}, "notes_on_the_results": {"notes": ["Through its 6 P, Sr1 shares faces with 2 Sr, edges with 6 Sr and 6 Ni, and corners with 12 Sr (Sr–P–Sr 138°) and 6 Ni. Through its 6 P, Sr2 shares a face with 1 Sr, edges with 6 Sr, 3 Ni and 3 Zn, and corners with 6 Sr (Sr–P–Sr 138°), 3 Ni and 6 Zn. Through its 3 P, Ni shares edges with 6 Sr, and corners with 6 Sr and 6 Ni (Ni–P–Ni 120°). Through its 4 P, Zn shares edges with 3 Sr and 3 Zn, and corners with 6 Sr and 6 Zn (Zn–P–Zn 112°).", "The formation energy is relative to fcc Sr (ferromagnetic in r²SCAN, unlike the real metal; the moments lower that metal by about 8 meV per Sr atom), ferromagnetic fcc Ni, hcp Zn and black P (measured enthalpies usually start from red P or else from white P, which lies higher).", "The magnetic order is undecided, since the lowest states are too close to rank with confidence. DFT often gives a metal weak moments that the real one lacks, so this one's may not be real."]}, "run_times": {"relaxation_and_ground_state": ["The learned potential PET-OMat, first guess at the structure, which DFT may not use (11 atoms): 8 s on 4 vCPUs (AMD EPYC).", "r²SCAN single point, 5 runs (11 atoms): from 10 s (225 k-points, light settings) to 22 s (588 k-points) on 4 vCPUs (AMD EPYC), summing to 86 s.", "r²SCAN single point, 12 runs (spin-polarised): from 9 s (11 atoms, 300 k-points, light settings) to 42 s (44 atoms, 72 k-points, light settings) on 16 vCPUs (AMD EPYC), summing to 3.4 min.", "r²SCAN relaxation, 2 runs (11 atoms, 225 k-points, spin-polarised, 5 steps): 13 to 15 s each on 16 vCPUs (AMD EPYC).", "r²SCAN single point with band energies (11 atoms, 588 k-points, bands at 141 k-points, spin-polarised): 27 s on 16 vCPUs (AMD EPYC).", "Together these used 76 vCPU-minutes."]}}